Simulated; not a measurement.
{"formula": "V11Rh", "space_group": "Immm", "property": "electric field gradients and quadrupole couplings", "method": {"name": "r²SCAN", "program": "dft", "known_error": "In our tests on 74 crystals, 83 quadrupole couplings of various elements lay typically 10% from the measured ones, and within 25% four times in five, though small ones can be far off."}, "notes": ["The gradients are for atoms at rest. Vzz is the tensor's principal value of largest size. A coupling is the size of eQVzz/h, for the isotope's tabulated quadrupole moment Q (Stone, IAEA, INDC(NDS)-0833, 2021). A site's number counts its element's sites in the structure's order."], "caution": "Some of these results are doubtful; see the notes after them.", "values": {"sites": {"V1": {"Vzz_1e21_V_per_m2": 3.63, "asymmetry": 0.17, "Vzz_axis": "along b", "isotope": "51V", "quadrupole_coupling_size_MHz": 4.56, "highest_NQR_line_MHz": 0.975}, "V2": {"Vzz_1e21_V_per_m2": -0.25, "asymmetry": 0.59, "Vzz_axis": "along a", "isotope": "51V", "quadrupole_coupling_size_MHz": 0.32, "highest_NQR_line_MHz": 0.066}, "V3": {"Vzz_1e21_V_per_m2": -1.99, "asymmetry": 0.14, "Vzz_axis": "along b", "isotope": "51V", "quadrupole_coupling_size_MHz": 2.51, "highest_NQR_line_MHz": 0.536}, "V4": {"Vzz_1e21_V_per_m2": -0.22, "asymmetry": 0.55, "Vzz_axis": "along a", "isotope": "51V", "quadrupole_coupling_size_MHz": 0.273, "highest_NQR_line_MHz": 0.057}, "V5": {"Vzz_1e21_V_per_m2": -0.05, "asymmetry": 0.11, "Vzz_axis": "at 68° to its shortest bond (to V)", "isotope": "51V", "quadrupole_coupling_size_MHz": 0.067, "highest_NQR_line_MHz": 0.014}, "Rh": {"Vzz_1e21_V_per_m2": null}}}, "structure": {"cell": {"a": 4.242, "b": 5.972, "c": 12.506}, "sites": [["V", "2a", 0, 0, 0], ["V", "4h", 0, 0.2549, 0.5], ["V", "4i", 0, 0, 0.3312], ["V", "4j", 0.5, 0, 0.1648], ["V", "8l", 0, 0.2472, 0.1685], ["Rh", "2d", 0.5, 0, 0.5]], "relaxed_in": "r²SCAN", "starting_structure": "a guess, made by putting other elements into another crystal's structure, and relaxing or resizing it with learned potentials"}, "ground_state": {"method": "r²SCAN", "program": "dft", "energy_above_hull_meV_per_atom": 0, "magnetic_order": "none"}, "notes_on_the_results": {"notes": ["In 10²¹ V/m², Vzz comes out as −0.4 (asymmetry 0.02) at Rh. That isn't given as a value, since it changes much with the k-points.", "At V2, a coarser mesh of k-points changes the gradient by 7%.", "At V4, a coarser mesh of k-points changes the gradient by 11%.", "At V5, a coarser mesh of k-points changes the gradient by 41%.", "By Löwdin's projections, V1's d orbitals hold 4.05 electrons, and dxy + dx²−y² − (dxz + dyz)/2 − dz² is 0.00, with z along the axis of Vzz; V2's d orbitals hold 4.00 electrons, and dxy + dx²−y² − (dxz + dyz)/2 − dz² is +0.12, with z along the axis of Vzz; V3's d orbitals hold 4.06 electrons, and dxy + dx²−y² − (dxz + dyz)/2 − dz² is −0.01, with z along the axis of Vzz. These counts move charge from anions to cations, so they compare only between sites with like neighbours, and to about 0.03 electron. A positive imbalance makes Vzz more positive, but uneven p orbitals, which aren't counted, often outweigh it."]}, "run_times": {"this_property": ["r²SCAN single point with electric field gradients (12 atoms, 1,125 k-points): 17 s on 16 vCPUs (AMD EPYC).", "r²SCAN single point with electric field gradients (12 atoms, 560 k-points): 30 s on 4 vCPUs (AMD EPYC).", "r²SCAN single point (12 atoms, 560 k-points): 40 s on 4 vCPUs (AMD EPYC).", "Together these used 9.2 vCPU-minutes."]}}